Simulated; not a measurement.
{"formula": "BiNiIO6", "space_group": "P-31c", "property": "effective masses", "method": {"name": "r²SCAN without spin–orbit coupling or phonons, as the bare bands' conductivity masses, averaged over each edge's carriers at 300 K", "program": "The DFT code and BoltzTraP2 26.3.1", "known_error": "We have no test on magnets, whose masses depend strongly on the functional."}, "notes": ["A carrier's mass is the harmonic mean over directions.", "The distance to the next band is the least at one k-point, among the states within 0.1 eV of the edge.", "The masses are averaged over magnetic domains.", "Spin–orbit coupling on its heavy atoms can change the masses markedly.", "The moments are held in their order, which a real crystal may have lost at 300 K. Another order, even of nearly the same energy, can halve or double a heavy mass.", "The remaining notes are on the crystal's structure and ground state.", "With spin–orbit coupling a gap in r²SCAN is usually too narrow, so it needn't be nearer the real one than the gap without.", "r²SCAN can choose the wrong magnetic order, or give one to a crystal that really has none."], "caution": "The crystal's structure or ground state is in some doubt; see the notes after the results.", "values": {"electron_mass_mₑ": 0.91, "electron_masses_by_direction_mₑ": {"in the ab plane": 0.99, "along c": 0.79}, "electron_density_of_states_mass_mₑ": 1.5, "effective_density_of_conduction_states_at_300_K_per_cm3": 4.6e+19, "distance_to_the_next_conduction_band_of_its_spin_eV": 0.0, "hole_mass_mₑ": 1.7, "hole_masses_by_direction_mₑ": {"in the ab plane": 1.7, "along c": 1.8}, "hole_density_of_states_mass_mₑ": 2.4, "effective_density_of_valence_states_at_300_K_per_cm3": 9.5e+19, "distance_to_the_next_valence_band_of_its_spin_eV": 0.13}, "structure": {"cell": {"a": 5.196, "c": 9.91}, "sites": [["Bi", "2b", 0, 0, 0], ["Ni", "2c", "1/3", "2/3", 0.25], ["I", "2d", "2/3", "1/3", 0.25], ["O", "12i", 0.0216, 0.3784, 0.6422]], "relaxed_in": "r²SCAN", "starting_structure": "a calculated one from the Alexandria database"}, "ground_state": {"method": "r²SCAN", "program": "dft", "energy_above_hull_meV_per_atom": 0, "magnetic_order": "antiferromagnetic"}, "notes_on_the_results": {"notes": ["The magnetic cell is twice as large as the crystal's primitive cell. That folds the bands, so the next band can be the same one, brought from another wavevector.", "The remaining notes are on the crystal's structure and ground state.", "The ground state's band edges weren't searched for again with spin–orbit coupling, so its gap with that may be too wide.", "Without a U, the gap in r²SCAN of a compound with moments on an open d shell can be several times too narrow."]}, "run_times": {"this_property": ["r²SCAN single point with band energies, 7 runs (36 atoms, 96 k-points, spin-polarised): from 46 s (bands at 2 k-points) to 5.3 min (bands at 320 k-points) on 16 vCPUs, summing to 16 min.", "BoltzTraP2, band interpolation and Boltzmann transport (36 atoms, 24 bands, 588 irreducible k-points): 19 s on 4 vCPUs (AMD EPYC).", "Together these used 4.3 vCPU-hours."]}}